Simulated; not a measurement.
{"formula": "EuGdAl3O7", "space_group": "P2_1", "property": "band gap", "method": {"name": "HSE06, without phonons or spin–orbit coupling", "program": "our DFT code", "known_error": "In our tests on three rock-salt chalcogenides of divalent europium, HSE06's gap was 1 to 1.5 eV narrower than the measured one, and we have no test on its other compounds."}, "notes": ["The least direct gap is taken within one spin.", "With divalent europium this gap depends on the code: VASP's is usually about 0.3 eV narrower than our DFT code's.", "HSE06 with spin–orbit coupling isn't set up here for magnets.", "Coordinates of k are in the reciprocal axes of the conventional cell.", "The remaining notes are on the crystal's structure and ground state.", "r²SCAN can make the volume of a compound of divalent Eu 5% too small.", "r²SCAN puts europium's filled 4f states too high, so the real gap may be much wider than r²SCAN's.", "r²SCAN can choose the wrong magnetic order, or give one to a crystal that really has none."], "values": {"band_gap_eV": 2.0, "gap_type": "indirect, but nearly direct", "valence_top_at": "zone-boundary point k = (0.5, 0, 0)", "conduction_bottom_at": "Γ", "least_direct_gap_eV": 2.02, "least_direct_gap_at": "Γ", "band_gap_with_spin_orbit_eV": null}, "structure": {"cell": {"a": 5.129, "b": 7.788, "c": 7.82, "beta": 90.61}, "sites": [["Eu", "2a", 0.0094, 0, 0.0863], ["Gd", "2a", 0.0105, 0.3274, 0.4063], ["Al", "2a", 0.4591, 0.522, 0.5971], ["Al", "2a", 0.4628, 0.8087, 0.8833], ["Al", "2a", 0.4966, 0.1648, 0.7461], ["O", "2a", 0.2011, 0.3051, 0.1345], ["O", "2a", 0.203, 0.0227, 0.41], ["O", "2a", 0.2884, 0.5797, 0.4071], ["O", "2a", 0.2978, 0.9978, 0.8194], ["O", "2a", 0.3087, 0.3239, 0.6421], ["O", "2a", 0.3176, 0.6651, 0.7395], ["O", "2a", 0.3325, 0.757, 0.0829]], "relaxed_in": "r²SCAN", "starting_structure": "a guess, made by putting other elements into another crystal's structure, and relaxing or resizing it with learned potentials"}, "ground_state": {"method": "r²SCAN", "program": "our DFT code", "energy_above_hull_meV_per_atom": 8, "band_gap_eV": 0.24, "magnetic_order": "ferrimagnetic"}, "notes_on_the_results": {"notes": ["Both edges belong to the spin of the positive moments."]}, "run_times": {"this_property": ["Our DFT code, HSE06 single point with band energies (24 atoms, 24 k-points, bands at 4 k-points, spin-polarised): 2.8 min on 16 vCPUs (Intel Xeon)."]}}